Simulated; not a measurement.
{"formula": "ScAm2TaO6", "space_group": "P2_1/c", "property": "effective masses", "method": {"name": "r²SCAN without spin–orbit coupling or phonons, as the bare bands' conductivity masses, averaged over each edge's carriers at 300 K", "program": "The DFT code and BoltzTraP2 26.3.1"}, "notes": ["A carrier's mass is the harmonic mean over directions.", "The distance to the next band is the least at one k-point, among the states within 0.1 eV of the edge.", "The moments are held in their order, which a real crystal may have lost at 300 K. Another order, even of nearly the same energy, can halve or double a heavy mass.", "In reality an actinide's 5f bands are much changed by spin–orbit coupling and by correlation, which are left out, so the figures for any edge that is made of them are only a rough guide.", "Coordinates of k are in the reciprocal axes of the conventional cell.", "The remaining notes are on the crystal's structure and ground state.", "Rough estimates, from structures that learned potentials relaxed, put some other structures of this formula higher, and DFT didn't calculate them.", "Nearly all the compounds of Am from which the hull is built are copies of like elements' compounds, so a missing competing phase is likelier than usual.", "A partly filled 5f shell has several states in r²SCAN, and a calculation can end in one that is up to 0.1 eV per atom above the lowest, with another gap and another ranking of the magnetic orders. In our tests against measurement, r²SCAN bound trivalent americium too weakly, by about 0.8 eV for each Am atom, and tetravalent by 0.4. So it can make americium divalent where it really isn't.", "The ground state's moments on americium are the spins alone, without the orbital moments that spin–orbit coupling brings. In trivalent americium, the usual kind, the orbital moment cancels the spin, so americium may really have no moment.", "r²SCAN puts the filled 5f levels of americium too high and the empty ones too low, so the real gap may be much wider than r²SCAN's, as it was by 1.5 to 2 eV in our tests of three dioxides.", "With spin–orbit coupling a gap in r²SCAN is usually too narrow, so it needn't be nearer the real one than the gap without.", "r²SCAN can choose the wrong magnetic order, or give one to a crystal that really has none."], "caution": "Some of these results are doubtful; see the notes after them.", "structure": {"cell": {"a": 5.676, "b": 5.73, "c": 9.826, "beta": 125.2}, "sites": [["Sc", "2a", 0, 0, 0], ["Am", "4e", 0.2613, 0.0387, 0.7497], ["Ta", "2d", 0.5, 0, 0.5], ["O", "4e", 0.178, 0.016, 0.2568], ["O", "4e", 0.2668, 0.7136, 0.0411], ["O", "4e", 0.3318, 0.2258, 0.0437]], "relaxed_in": "r²SCAN", "starting_structure": "a guess, made by putting other elements into another crystal's structure, with its cell estimated from like compounds, by learned potentials and a fit to DFT's volumes"}, "values": {"electron_mass_mₑ": 0.87, "electron_masses_by_direction_mₑ": {"along b": 0.68, "at 14° from a": 0.83, "at 14° from the normal to the ab plane": 1.3}, "electron_density_of_states_mass_mₑ": 0.94, "effective_density_of_conduction_states_at_300_K_per_cm3": 2.3e+19, "conduction_bottom_at": "Γ", "distance_to_the_next_conduction_band_of_its_spin_eV": 0.03, "hole_mass_mₑ": 9.2, "hole_masses_by_direction_mₑ": {"at 2° from a": 5.3, "at 2° from the normal to the ab plane": 13, "along b": 17}, "hole_density_of_states_mass_mₑ": 11, "effective_density_of_valence_states_at_300_K_per_cm3": 9.6e+20, "valence_top_at": "near k = (0, 0.5, 0.42)", "distance_to_the_next_valence_band_of_its_spin_eV": 0.0}, "ground_state": {"method": "r²SCAN", "program": "dft", "energy_above_hull_meV_per_atom": 0, "magnetic_order": "antiferromagnetic"}, "notes_on_the_results": {"notes": ["Spin–orbit coupling, which is left out, takes much of r²SCAN's gap, so the real masses may be far from these, and even several times lighter.", "The gap of these bands, 0.35 eV, is well under HSE06's, 1.24, so their edges may be other states than the real ones, or have other shapes."], "on_the_method": {"known_error": "We have no test on magnets or on bands as narrow as its holes', whose masses depend strongly on the functional, and whose real carriers often hop as small polarons."}}, "run_times": {"this_property": ["r²SCAN single point with band energies, 6 runs (20 atoms, 150 k-points, spin-polarised): from 87 s (bands at 1 k-point) to 3.8 min (bands at 320 k-points) on 16 vCPUs, summing to 15 min.", "BoltzTraP2, band interpolation and Boltzmann transport (20 atoms, 36 bands, 573 irreducible k-points): 17 s on 4 vCPUs (Intel Xeon).", "Together these used 3.9 vCPU-hours."]}}